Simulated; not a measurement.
{"series": "CCHCHCHO*, on the clean faces of conductors", "what_changes": "the face", "about": "These values are gathered from the members' own records, and the series may have further members that aren't given here. A pair of members is compared in the methods that have both. The methods disagree on it if two put it in opposite orders, each by more than any stated margin, and it's otherwise too close to tell if one is within that margin. Signs are counted likewise. A percentage is null where the mean size is within the margin. Agreement between methods doesn't show that they're right.", "quantities": [{"quantity": "the energy of 4 CH4(g) + H2O(g) → CCHCHCHO* + 7.5 H2(g), in eV", "methods_and_checks": ["Plane-wave PAW DFT. rev-vdW-DF2 made the structures and vibrations, from starts that learned potentials proposed, and r²SCAN+rVV10, optB88-vdW and RPBE are single points on those structures. optB88-vdW is close kin to rev-vdW-DF2, so their agreement shows little, and RPBE has no dispersion, so it binds large fragments too weakly. A star marks what is adsorbed. Each fragment is alone in its cell on a clean face, where a film that grows is crowded and rough. Energies are electronic, with no zero-point energy unless they say so. Against 9 binding energies of H, O and small molecules on Ru, Rh and Ir, derived from measurements, the mean absolute error was 0.33 eV (29% of the mean size) in rev-vdW-DF2, 0.49 (43%) in r²SCAN+rVV10, 0.33 (29%) in optB88-vdW and 0.29 (25%) in RPBE. In rev-vdW-DF2, all of them were too strong. RPBE's error is mostly that of NH₃ and two alkanes, which it binds too weakly or not at all. In rev-vdW-DF2, 7 differences between them of over 0.2 eV (0.61 on average) were 25% off, and 100% had the right sign. So rev-vdW-DF2 missed our pass mark (0.2 eV and 25%, with differences under 50% off and 85% right in sign). Trends between faces are barely tested. No measured case had a halogen, a precursor or a large ligand, or was on Mo or a compound."], "members": [{"member": "Mo(321)", "rev-vdW-DF2": 2.26, "r²SCAN+rVV10": 2.55, "optB88-vdW": 2.36, "RPBE": 4.34}, {"member": "Pt(111)", "rev-vdW-DF2": 4.71, "r²SCAN+rVV10": 4.94, "optB88-vdW": 4.77, "RPBE": 6.54}, {"member": "Ru(10-11)", "rev-vdW-DF2": 2.88, "r²SCAN+rVV10": 3.23, "optB88-vdW": 2.99, "RPBE": 4.79}, {"member": "W(110)", "rev-vdW-DF2": 2.24, "r²SCAN+rVV10": 2.51, "optB88-vdW": 2.29, "RPBE": 4.02}], "agreement": {"margin": 0.05, "all methods but RPBE": {"on_each_member's_sign": {"agree": 4, "disagree": 0}, "on_each_pair's_order": {"agree": 5, "disagree": 0, "too_close_to_tell": 1}}, "all methods": {"on_each_member's_sign": {"agree": 4, "disagree": 0}, "on_each_pair's_order": {"agree": 5, "disagree": 0, "too_close_to_tell": 1}}, "r²SCAN+rVV10 against rev-vdW-DF2": {"on_each_member's_sign": {"agree": 4, "disagree": 0}, "on_each_pair's_order": {"agree": 5, "disagree": 0, "too_close_to_tell": 1}, "mean_difference": 0.285, "mean_absolute_difference_as_percent_of_the_mean_size": 9.4, "mean_absolute_difference_in_changes_between_members_as_percent_of_their_mean_size": 4.7}, "optB88-vdW against rev-vdW-DF2": {"on_each_member's_sign": {"agree": 4, "disagree": 0}, "on_each_pair's_order": {"agree": 5, "disagree": 0, "too_close_to_tell": 1}, "mean_difference": 0.08, "mean_absolute_difference_as_percent_of_the_mean_size": 2.6, "mean_absolute_difference_in_changes_between_members_as_percent_of_their_mean_size": 2.7}, "RPBE against rev-vdW-DF2": {"on_each_member's_sign": {"agree": 4, "disagree": 0}, "on_each_pair's_order": {"agree": 5, "disagree": 0, "too_close_to_tell": 1}, "mean_difference": 1.9, "mean_absolute_difference_as_percent_of_the_mean_size": 62.9, "mean_absolute_difference_in_changes_between_members_as_percent_of_their_mean_size": 12.2}}}]}